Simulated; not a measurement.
{"formula": "Pt2Cu9Au", "space_group": "P4/mmm", "property": "Bader charges", "method": {"name": "r²SCAN, with Bader's analysis of the density", "program": "our DFT code", "known_error": "In our tests on over 100 crystals, our DFT code's and VASP's mean charges of an element differed by 0.01 e in the median, and by about 0.3 e at most, in perchlorates, where our DFT code's match a calculation with all the electrons."}, "notes": ["A Bader charge is not an oxidation state: in a salt it's usually smaller, and in an alloy it also counts how the atoms share the space.", "Our own script averages the atoms' charges, and gives any maximum of the density on a bond between two like atoms of a non-metal or metalloid to those atoms.", "Electrons between the atoms, as in an electride, count as an atom's unless the density has a maximum there.", "The values leave out spin–orbit coupling."], "values": {"mean_charges_e": {"Pt": -0.69, "Cu": 0.22, "Au": -0.57}, "mean_basin_volumes_Å3": {"Pt": 17.7, "Cu": 11.0, "Au": 17.9}}, "structure": {"cell": {"a": 3.702, "c": 11.088}, "sites": [["Pt", "2g", 0, 0, 0.3348], ["Cu", "1c", 0.5, 0.5, 0], ["Cu", "2e", 0, 0.5, 0.5], ["Cu", "2h", 0.5, 0.5, 0.3351], ["Cu", "4i", 0, 0.5, 0.1705], ["Au", "1a", 0, 0, 0]], "relaxed_in": "r²SCAN", "starting_structure": "a calculated one from the Alexandria database"}, "ground_state": {"method": "r²SCAN", "program": "our DFT code", "energy_above_hull_meV_per_atom": 0, "magnetic_order": "none"}, "run_times": {"this_property": ["Our DFT code, r²SCAN single point with Bader charges (12 atoms, 588 k-points): 60 s on 4 vCPUs (AMD EPYC)."]}}